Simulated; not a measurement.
{"formula": "Ti5In2Bi", "space_group": "I4/mmm", "property": "altermagnetism and spin splitting", "method": {"name": "r²SCAN", "program": "dft", "known_error": "Its classing of a given order agreed with a second analysis for all 137 antiferromagnets in our tests, so it is as sure as the calculated order and structure."}, "notes": ["The values leave out spin–orbit coupling."], "caution": "The crystal's structure or ground state is in some doubt; see the notes after the results.", "structure": {"cell": {"a": 4.195, "c": 17.24}, "sites": [["Ti", "2a", 0, 0, 0], ["Ti", "8g", 0, 0.5, 0.1236], ["In", "4e", 0, 0, 0.2485], ["Bi", "2b", 0, 0, 0.5]], "relaxed_in": "r²SCAN", "starting_structure": "a calculated one from the Alexandria database"}, "values": {"is_altermagnet": false, "largest_spin_moment_within_a_sphere_μB": 0.74, "best_other_order_less_best_altermagnet_meV_per_magnetic_atom": -11}, "ground_state": {"method": "r²SCAN", "program": "dft", "energy_above_hull_meV_per_atom": 36, "magnetic_order": "antiferromagnetic"}, "notes_on_the_results": {"notes": ["In the calculated order, spins are opposed in half of the Ti2–Ti2 pairs at 2.97 Å and in all at 4.19 Å. An element's sites are numbered as they come in the structure. The real crystal's pattern can be another.", "It isn't an altermagnet, since a translation takes one spin's atoms to the other's, which makes the two spins' bands the same at every k-point. Of the orders that were searched, the best altermagnet lies 11 meV per magnetic atom higher. That compares the best order of each sort on the structure and k-points of the search's rougher runs, and so leaves out what each gains by relaxing.", "The remaining notes are on the crystal's structure and ground state.", "Only some starts reach its moments, and DFT often gives such a metal moments that the real one lacks, so this one's may not be real."]}}